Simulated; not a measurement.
{"formula": "Li3Fe3O8", "space_group": "C2/m", "property": "band gap", "method": {"name": "HSE06, without phonons or spin–orbit coupling", "program": "dft", "known_error": "In our tests on 44 magnetic insulators of 3d metals, HSE06 missed the measured gap, mostly an edge of absorption, by 0.7 eV on average, and was usually too wide."}, "notes": ["The least direct gap is taken within one spin.", "HSE06 can hold up moments and open a false gap in a compound that is really a metal, as many with one d electron or a mixed valence are.", "Coordinates of k are in the reciprocal axes of the conventional cell.", "The remaining notes are on the crystal's structure and ground state.", "r²SCAN+U can choose the wrong magnetic order, or give one to a crystal that really has none."], "caution": "The crystal's structure or ground state is in some doubt; see the notes after the results.", "values": {"band_gap_eV": 1.51, "gap_type": "indirect", "valence_top_at": "Γ", "conduction_bottom_at": "zone-boundary point k = (0.5, 0.5, −0.5)", "least_direct_gap_eV": 2.04, "least_direct_gap_at": "zone-boundary point k = (0.5, 0.5, −0.5)", "sizes_of_the_largest_moments_within_atomic_spheres_μB": {"Fe": 3.31, "O": 0.25}}, "structure": {"cell": {"a": 9.898, "b": 5.849, "c": 5.854, "beta": 126.13}, "sites": [["Li", "2a", 0, 0, 0], ["Li", "4i", 0.3776, 0, 0.1548], ["Fe", "2c", 0, 0, 0.5], ["Fe", "4f", 0.25, 0.25, 0.5], ["O", "4i", 0.2324, 0, 0.7386], ["O", "4i", 0.25, 0, 0.3039], ["O", "8j", 0.017, 0.2225, 0.2895]], "relaxed_in": "r²SCAN+U (U = 2.5 eV on Fe)", "starting_structure": "a calculated one from the Materials Project"}, "ground_state": {"method": "r²SCAN+U", "program": "dft", "energy_above_hull_meV_per_atom": 101, "band_gap_eV": 0.38, "magnetic_order": "ferromagnetic", "kind_of_order_is_decided_in_this_method": false}, "notes_on_the_results": {"notes": ["Both edges belong to the majority spin.", "The remaining notes are on the crystal's structure and ground state.", "The magnetic order is undecided, since the lowest states are too close to rank with confidence.", "The gap depends on the order: in r²SCAN+U and on the same k-points, another state, with opposed spins and no net moment, has a gap that is 0.35 eV wider."]}, "run_times": {"this_property": ["HSE06 single point with band energies (14 atoms, 60 k-points, bands at 4 k-points, spin-polarised): 18 s on 16 vCPUs (AMD EPYC)."]}}